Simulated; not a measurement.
{"step": "dmbd* + O* → CH3C(CH2)C(CH2)CH2* + OH*", "abbreviations": {"dmbd": "2,3-dimethylbutadiene, C6H10"}, "face": "Ru(10-15)", "about": "Part of a network of reactions for the thermal atomic layer deposition of Ru on itself. The slab was cut from the crystal at rev-vdW-DF2's lattice (a = 2.711, c = 4.276 Å), and is 7.2 Å thick, with its lowest 50% of atoms held. It has narrow (0001) terraces, between steps of both close-packed sorts. In rev-vdW-DF2's tests of this slab with Cl, CO and an adatom, a finer k-mesh than the energies' moved an energy of adsorption by up to 0.01 eV (0.6%), a wider cell (where the site was the same) by 0.01 eV (0.6%), and more held layers by 0.13 eV (7.0%), where the percentages are of those energies' mean size.", "method": "Plane-wave PAW DFT in our DFT code. rev-vdW-DF2 made the structures and vibrations, from starts that learned potentials proposed, and r²SCAN+rVV10, optB88-vdW and RPBE are single points on those structures. optB88-vdW is close kin to rev-vdW-DF2, so their agreement shows little, and RPBE has no dispersion, so it binds large fragments too weakly. A star marks what is adsorbed. Each fragment is alone in its cell on a clean face, where a film that grows is crowded and rough. Energies are electronic, with no zero-point energy unless they say so. The slab is Ru80, with its lowest 40 atoms held, in a cell of 1.35 nm² by 25 Å, with a dipole correction. Its k-mesh is 2×2 shifted for structures and 3×3 for energies, which are extrapolated from a Gaussian smearing of 0.2 eV. Each energy had a search for lower electronic states. rev-vdW-DF2's also tested for a magnet, and the other methods have spin only where it found one. Wavenumbers are with the slab held still, so by the reduced mass the stretch of a bond to one of its atoms is too low, by up to about half where that atom is much the lighter. Reactants and products are each at their lowest found, and apart, from runs that aren't among those timed here. Atoms count as bonded within 1.22 times the sum of their covalent radii plus 0.1 Å, and hollows of different stacking aren't told apart.", "search": "The learned potential PET-MAD began 18 scans and 40 guesses with the bonds half made, and refined the lowest, which it also tried at 24 other places. Another learned potential climbed from 32 copies of the lowest tops. DFT tried 4 of the lowest paths, and a lower one may exist. Moves between sites and conformers are taken to be faster than the step. One calculator jumped between all these structures, which is the likely cause of any warning on its trajectory's energy.", "known_errors": ["Against 15 barriers of small molecules on Ru, Rh, Ir and NiAl, derived from measurements (three are those of functionals that match molecular beams, one of them RPBE), the mean absolute error was 0.41 eV (46% of the mean size) in rev-vdW-DF2, 0.50 (55%) in r²SCAN+rVV10, 0.35 (39%) in optB88-vdW and 0.16 (18%) in RPBE. On average rev-vdW-DF2 put the 7 from the gas 0.56 eV (77%) too low, the 5 splittings on the surface 0.29 eV (31%) too low and the 3 recombinations 0.28 eV (22%) too high. In rev-vdW-DF2, 29 differences between them of over 0.2 eV (0.87 on average) were 58% off, and 86% had the right sign. So rev-vdW-DF2 missed our pass mark (0.2 eV and 25%, with differences under 50% off and 85% right in sign). RPBE met it. Trends between faces are barely tested. No measured case had a halogen, a precursor or a large ligand, or was on Mo or a silicide.", "A random 162 steps were searched again on PET-MAD alone, about three times as hard and from another seed. In rev-vdW-DF2 its top was over 0.1 eV lower (about 14% of a typical barrier) in 24, and that much higher in 11. Only 10 of the lower ones were converged saddles that lead to the products, and those were at most 0.5 eV lower.", "As a test of the program alone, VASP made r²SCAN+rVV10 single points on the same structures for 1099 steps of smaller fragments without spin. Its barriers differed from our DFT code's by a mean 0.004 eV (0.6% of their mean size), and by at most 0.03."], "outcome": "The top is a saddle that was converged on DFT's forces, with a negative curvature along its mode. DFT relaxations from its two sides gave the structures before and after it. Those could stop at 0.05 eV/Å, so either may be a shelf and no true minimum.", "top_above_the_reactants_eV": {"rev-vdW-DF2": 1.76, "r²SCAN+rVV10": 1.8, "optB88-vdW": 1.89, "RPBE": 2.16, "range": "0.40 eV, 21% of their mean size (0.13 eV without RPBE)"}, "reaction_energy_eV": {"rev-vdW-DF2": 0.19, "r²SCAN+rVV10": 0.13, "optB88-vdW": 0.28, "RPBE": 0.35, "range": "0.22 eV, 93% of their mean size (0.15 eV without RPBE)", "signs": "agree"}, "rates": {"about": "By transition-state theory, at kT/h over the highest in free energy of the top and the two sides, with no tunnelling, diffusion or count of equivalent paths. Where two fragments meet, a constant is per site, and is to be multiplied by both coverages. The adsorbate's atoms vibrate harmonically on a rigid slab, with imaginary modes and those under 50 cm⁻¹ raised to that, which understates the entropy of what is loosely bound.", "°C": [200, 300, 400], "forward": {"rev-vdW-DF2_zero_point_change_to_the_top_eV": -0.17, "rev-vdW-DF2_prefactor_over_the_top_at_300_°C_per_s": "2.9e+12", "log10_rate_constant_per_s": {"rev-vdW-DF2": [-4.5, -1.5, 0.6], "r²SCAN+rVV10": [-4.9, -1.9, 0.3], "optB88-vdW": [-5.9, -2.6, -0.3], "RPBE": [-8.7, -5.0, -2.4], "range": [4.2, 3.5, 3.0], "range_without_RPBE": [1.4, 1.1, 0.9]}}, "backward": {"rev-vdW-DF2_zero_point_change_to_the_top_eV": -0.14, "rev-vdW-DF2_prefactor_over_the_top_at_300_°C_per_s": "4.0e+12", "log10_rate_constant_per_s": {"rev-vdW-DF2": [-2.6, 0.1, 2.0], "r²SCAN+rVV10": [-3.7, -0.8, 1.2], "optB88-vdW": [-3.0, -0.3, 1.7], "RPBE": [-5.1, -2.0, 0.2], "range": [2.5, 2.1, 1.8], "range_without_RPBE": [1.1, 0.9, 0.8]}}}, "in_rev-vdW-DF2": {"apart": {"dmbd*": "C to 1 Ru (×3); C to 2 Ru", "O*": "O to 2 Ru", "CH3C(CH2)C(CH2)CH2*": "C to 1 Ru (×4); C to 2 Ru", "OH*": "O to 2 Ru"}, "along_the_path": {"before": {"eV_against_the_top_on_the_structures_mesh": -1.77, "parting_C5–H8_Å": 1.1, "forming_H8–O17_Å": 3.69, "bonded": "C to 1 Ru (×2); C to 2 Ru (×2); O to 2 Ru"}, "top": {"eV_against_the_top_on_the_structures_mesh": 0.0, "parting_C5–H8_Å": 1.48, "forming_H8–O17_Å": 1.31, "bonded": "C to 1 Ru (×4); C to 2 Ru; O to 3 Ru"}, "after": {"eV_against_the_top_on_the_structures_mesh": -1.34, "parting_C5–H8_Å": 2.9, "forming_H8–O17_Å": 0.98, "bonded": "C to 1 Ru (×3); C to 2 Ru (×2); O to 2 Ru"}}, "at_the_top": {"bonds_to_the_slab_Å": {"C1–Ru(s)": [2.14], "C4–Ru(s)": [2.49, 2.52], "C5–Ru(s)": [2.38], "C9–Ru(s)": [2.12], "C10–Ru(s)": [2.24], "O17–Ru(s)": [2.04, 2.13, 2.14]}, "own_bonds_Å": {"C1–C4": 1.45, "C4–C5": 1.5, "C4–C9": 1.47, "C9–C10": 1.45, "C9–C13": 1.51}, "bader_charge_e": -1.15, "bader_charges_e": {"C1": -0.17, "C4": -0.07, "C5": -0.25, "C9": -0.09, "C10": -0.21, "C13": 0.03, "O17": -0.97}, "work_function_eV": {"clean": 4.87, "with_it": 4.36}, "d_band_centre_of_the_bonded_atoms_when_clean_eV": -1.43, "largest_move_of_a_slab_atom_Å": 0.13, "wavenumbers_cm-1": "1483i 60 82 124 171 198 256 266 319 319 332 368 396 424 460 469 528 586 598 649 697 698 832 872 879 918 968 976 977 1005 1121 1160 1212 1276 1290 1339 1358 1392 1410 1417 1428 1447 2909 2915 2920 2994 3003 3016 3023 3045 3077", "structure_Å": "C1 0.00 0.00 1.98; H2 0.64 0.83 2.28; H3 -0.97 -0.01 2.48; C4 0.67 -1.27 1.77; C5 2.15 -1.23 1.54; H6 2.63 -1.96 2.22; H7 2.56 -0.24 1.76; H8 3.23 -1.81 0.71; C9 -0.03 -2.54 2.00; C10 0.68 -3.78 1.78; H11 1.77 -3.81 1.90; H12 0.19 -4.68 2.19; C13 -1.40 -2.57 2.65; H14 -2.09 -1.83 2.22; H15 -1.31 -2.37 3.73; H16 -1.85 -3.56 2.52; O17 4.47 -2.19 0.60; Ru(s) -0.37 -0.04 -0.13; Ru(s) -0.02 -2.80 -0.11; Ru(s) 1.96 -1.20 -0.83; Ru(s) 4.35 -2.29 -1.53; Ru(s) 5.79 -0.74 0.01; Ru(s) 6.06 -3.49 0.03"}}, "run_times": ["a search for a fragment's poses with the learned potential PET-MAD (96 atoms): 775 s on 16 vCPUs (AMD EPYC).", "a search for a step's saddles with the learned potential PET-MAD (97 atoms): 2,148 s on 16 vCPUs (Intel Xeon).", "rev-vdW-DF2 search for a saddle and its ends in our DFT code, with the learned potential PET-MAD choosing the steps, 2 runs (97 atoms): 821 to 2,879 s each on 16 vCPUs (AMD EPYC, Intel Xeon).", "rev-vdW-DF2 relaxation of a slab in our DFT code (80 atoms): 45 s on 16 vCPUs (AMD EPYC).", "rev-vdW-DF2 single point on a slab in our DFT code, with a search for lower electronic states, 3 runs (80 to 97 atoms): 31 to 1,243 s each on 16 vCPUs (AMD EPYC, Intel Xeon).", "r²SCAN+rVV10 single point on a slab in our DFT code, with a search for lower electronic states, 2 runs (80 to 97 atoms): 170 to 1,216 s each on 16 vCPUs (AMD EPYC, Intel Xeon).", "optB88-vdW single point on a slab in our DFT code, with a search for lower electronic states, 2 runs (80 to 97 atoms): 45 to 73 s each on 16 vCPUs (AMD EPYC).", "RPBE single point on a slab in our DFT code, with a search for lower electronic states, 2 runs (80 to 97 atoms): 39 to 122 s each on 16 vCPUs (AMD EPYC, Intel Xeon).", "searches for saddles and their ends with a learned potential, and not DFT (97 atoms): 10 s on one shared H100.", "rev-vdW-DF2 force constants of an adsorbate by finite differences in our DFT code, 3 runs (97 atoms): 894 to 999 s each on 16 vCPUs (AMD EPYC)."]}